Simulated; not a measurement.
{"formula": "Cd3(AsO4)2", "space_group": "P2_1/c", "property": "point defect", "of": {"defect": "Cl on O's site", "site": ["O", "4e", 0.1204, 0.5624, 0.1089]}, "method": {"name": "r²SCAN supercell at one k-point, searched from several starting structures in PBEsol, relaxed in VASP, given its energies by single points in our DFT code, corrected for its size, and set against HSE06's band edges", "program": "VASP 6.6.1 for the supercells' structures, with our DFT code for their energies, our DFT code for the band edges and the permittivity, and pydefect 0.10.1 for the correction", "known_error": "Twenty donors' levels were 0.15 eV from measured ones on average, but the seven deeper than 0.1 eV were 0.4 off and the worst 1.4; formation energies were 0.5 eV off for Schottky and Frenkel pairs, nearly all in halides, and a like calculation of neutral oxygen vacancies was 0.8 eV off. All those tests but the oxygen vacancies' had VASP's energies for the supercells, and not our DFT code's. The cells weren't relaxed again in our DFT code, which would usually change the energies only slightly. A capture's relaxation and emission peak are more sensitive to that."}, "notes": ["The remaining notes are on the crystal's structure and ground state.", "The gap of an oxide of Zn, Cd, In or tetravalent Sn in r²SCAN is often half the real one."], "caution": "Some of these results are doubtful; see the notes after them.", "values": {"host_band_gap_eV": 3.5, "stable_charges": [1, -1], "transition_levels": [{"charges": "+1/-1", "above_valence_band_eV": 3.06, "below_conduction_band_eV": 0.44}], "formation_energy_with_fermi_level_at_valence_band_top_eV": {"+1": -1.08, "0": 2.3, "-1": 5.05}, "formation_energy_with_fermi_level_in_mid_gap_eV": 0.67, "growth_for_these_energies": {"favours_the_defect": "most", "chemical_potentials_from_elements_at_0_K_eV": {"Cl": -2.0, "O": -1.85}, "in_equilibrium_with": ["solid As₂O₃ from the Materials Project", "solid Cd₃As₂O₆ (structure by analogy)", "solid Cd₅(AsO₄)₃Cl (structure by analogy)"]}, "capture_of_a_carrier": {"charge_before": -1, "captures": "hole", "zero_phonon_line_eV": 2.75, "relaxation_energy_eV": 1.2, "mean_phonon_energy_meV": 43, "huang_rhys_factor": null, "classical_barrier_to_nonradiative_capture_eV": null, "emission_peak_if_radiative_eV": 1.55, "emission_width_at_300_K_eV": 0.65}}, "structure": {"cell": {"a": 9.283, "b": 12.048, "c": 6.634, "beta": 98.36}, "sites": [["Cd", "4e", 0.0513, 0.1165, 0.1557], ["Cd", "4e", 0.2817, 0.0809, 0.666], ["Cd", "4e", 0.356, 0.692, 0.6305], ["As", "4e", 0.082, 0.6366, 0.8922], ["As", "4e", 0.3931, 0.0877, 0.187], ["O", "4e", 0.0764, 0.2043, 0.5972], ["O", "4e", 0.0787, 0.5669, 0.6697], ["O", "4e", 0.1204, 0.5624, 0.1089], ["O", "4e", 0.2115, 0.7345, 0.8759], ["O", "4e", 0.2644, 0.0761, 0.9812], ["O", "4e", 0.2921, 0.1341, 0.3617], ["O", "4e", 0.47, 0.5383, 0.7518], ["O", "4e", 0.477, 0.6813, 0.3457]], "relaxed_in": "r²SCAN", "starting_structure": "a measured one from the Crystallography Open Database"}, "ground_state": {"method": "r²SCAN", "program": "our DFT code", "energy_above_hull_meV_per_atom": 0, "magnetic_order": "none"}, "notes_on_the_results": {"notes": ["Charges from +1 to −1 were calculated, in a supercell of 104 atoms whose images lie 10.6 Å apart. There, at one mean-value k-point, away from Γ, VASP relaxed twelve defect structures with PBEsol, and then, with r²SCAN, the best at each charge that the defect held. A relaxation stops, often at its first step in the second functional, once it is predicted to gain under 4 meV more in the first or 8 meV in the second, and that gain is counted. One that runs out of steps may have up to 50 meV left. The size correction (after Kumagai and Oba) uses a static permittivity of 10.3 to 11.6 by axis. Of three sites it is on the one that is lowest at a charge of +1, by 0.46 and 0.68 eV in PBEsol. Its other charges were started only there, and on another site its levels may differ. Of the eight sites that O has, only three were calculated.", "Aligned by the mean electrostatic potential, HSE06's valence-band top lies 0.76 eV below r²SCAN's, and its conduction-band bottom 0.39 eV above r²SCAN's, whose gap is 2.36 eV with the supercell's settings. Unless it is said below, a deep level stays put while those edges move, so its depth changes by that edge's shift.", "The formation energies and levels are from single points in our DFT code with r²SCAN, at the same k-point, on the structures that VASP relaxed: the perfect cell's and the defect's at charges of +1, 0 and −1. The elements' energies are our DFT code's too, as the chemical potentials are. The structures, the spins, the orbitals that decide which states count and the relaxation that follows a capture are VASP's. So are r²SCAN's own gap and band edges above, and the energy by which the perfect crystal traps a carrier, which therefore compares only roughly with the energies here.", "The level (+1/−1) takes more than one electron at once (negative U), and there the charge 0 lies 0.31 eV higher.", "At a charge of +1, it has 1 As at 2.16 Å, where O had 1 As at 1.69 Å and 1 Cd at 2.28 Å (of which 1 Cd is now 2.97 Å away), and lies 0.5 Å off the site, and one Cd atom has moved 1.0 Å away from the defect's site. At a charge of −1, it has 3 Cd at 2.57 to 2.98 Å, 4 O at 2.86 to 2.96 Å and 1 As at 2.92 Å, where O had 1 As at 1.69 Å, 2 Cd at 2.28 to 2.47 Å and 1 O at 3.07 Å, and lies 1.5 Å off the site, and one O atom has moved 1.0 Å away from the defect's site.", "At a charge of −1 the defect can capture a hole from the valence-band top, which frees 2.75 eV. The atoms then move, by 7.2 amu^½ Å in mass-weighted distance, and give 1.20 eV to phonons, so the emission peaks at 1.55 eV. Of that relaxation, 0.31 eV is the correction for the cell's size, mostly for the ions' polarisation beyond it. The motion and its forces are only those within the cell. By the forces that set off that motion, the phonons' mean energy is 43 meV. That makes the band 0.53 eV wide at half its height in the cold, and 0.65 eV at 300 K. The classical barrier to capture and the Huang–Rhys factor are too sensitive to the small forces that were left on the initial structure to be given. Any error in HSE06's gap passes into these energies. This capture is at the level (0/−1), 2.75 eV above the valence-band top and 0.76 eV below the conduction-band bottom. That isn't among the levels above, since the state at a charge of 0 misses being stable by 0.31 eV where it comes nearest. In that state, with one unpaired electron and 70% of the atoms' spin on one As, one Cl and one O, it has 1 As at 2.54 Å, 3 Cd at 2.64 to 3.21 Å and 2 O at 2.76 to 2.99 Å, where O had 1 As at 1.69 Å, 2 Cd at 2.28 to 2.47 Å and 1 O at 3.07 Å, and lies 0.9 Å off the site, and one Cd atom has moved 0.9 Å away from the defect's site. Stiff modes rule the phonons' mean energy, and far softer ones the atoms' motion, so a Huang–Rhys factor made from that energy couldn't be trusted. The hole is taken from its band's edge, though by this method it first traps itself in this crystal, by 0.92 eV, which would lower the zero-phonon line by as much. In our tests in GaN, this method's emission peaks were 0.15 to 0.9 eV too low.", "Cl₂ and O₂ are taken as no richer than at 1000 K and 1 bar, and all else is at 0 K. With the Fermi level less than 1.08 eV above the valence-band top its energy is below zero, so it would form until it had pushed the Fermi level back. The supercell's shape and volume were held, and the strain around this Cl reaches its images, so the formation energies may be too high or too low.", "Only the nearest neighbours are listed, so longer bonds may be left out. HSE06 often makes so wide a gap too narrow, by a few tenths of an eV or, in the widest, by over 2 eV, so levels may lie further from one edge or both than is given, and one just inside the true gap may be missed. The edges' error also passes into the formation energies of charged states, and of those with a shallow or localised carrier."]}, "run_times": {"this_property": ["Our DFT code, r²SCAN single point (52 atoms, 12 k-points): 28 s on 4 vCPUs (AMD EPYC).", "Our DFT code, HSE06 single point with band energies (52 atoms, 12 k-points, bands at 1 k-point): 5.1 min on 32 vCPUs (AMD EPYC).", "Our DFT code, r²SCAN single point with band energies (52 atoms, 45 k-points, bands at 4 k-points): 31 s on 16 vCPUs (AMD EPYC).", "Our DFT code, r²SCAN DFPT Γ-point phonons, permittivity and Born charges with their ground state (52 atoms, 24 k-points, further k-points of its own for the field's response): 10 min on 16 vCPUs (AMD EPYC).", "pydefect, finite-size charge corrections, 12 runs: 2 to 3 s each on 4 vCPUs (AMD EPYC), summing to 32 s.", "Our DFT code, r²SCAN single point, 4 runs (104 atoms, 1 k-point): from 31 s to 3.7 min (spin-polarised) on 4 vCPUs (Intel Xeon), summing to 5.7 min.", "Its runs, timed or not, include those on the perfect crystal, and any on an element, but not those behind its hull of competing phases."]}}